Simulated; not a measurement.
{"formula": "KMgF3", "space_group": "Pm-3m", "property": "relaxed structure and ground state", "method": {"name": "HSEsol", "program": "dft", "in_general": "The crystal is relaxed with density functional theory in a plane-wave PAW code, using HSEsol, a hybrid of PBEsol with a quarter of exact exchange at short range, with spin. DFT starts from a learned potential's guess (PET-MAD or PET-OMat) where that lies near the starting structure, and from the starting structure too where the guess goes far. A few collinear magnetic orders are tried wherever a moment survives, and the relaxation keeps the starting symmetry unless such an order lowers it. All this is at 0 K, for perfectly ordered crystals, without zero-point energy, spin–orbit coupling, a Hubbard U or long-range dispersion forces. Here r²SCAN relaxes each crystal first and searches its magnetic orders. HSEsol then relaxes it again on a coarser k-mesh, and its energy is corrected to the usual mesh by the change that r²SCAN shows between the two. In HSE06, where we tested it, that leaves an error of about 2 meV per atom in an insulator, and up to 20 in a metal. Where both functionals give a crystal no moments and a gap of over 0.15 eV, and r²SCAN shows that the coarser mesh displaces its structure, that is corrected in the same way.", "caveats": ["HSEsol keeps HSE06's screening length, which HSE06's authors chose partly by its agreement with 13 solids' measured band gaps, and this crystal may have been among them."]}, "structure": {"cell": {"a": 3.958}, "sites": [["K", "1a", 0, 0, 0], ["Mg", "1b", 0.5, 0.5, 0.5], ["F", "3c", 0, 0.5, 0.5]], "relaxed_in": "HSEsol", "starting_structure": "a measured one from the Crystallography Open Database", "before_relaxation": {"space_group": "Pm-3m", "cell": {"a": 3.99}, "sites": [["K", "1a", 0, 0, 0], ["Mg", "1b", 0.5, 0.5, 0.5], ["F", "3c", 0, 0.5, 0.5]]}}, "values": {"volume_Å3_per_atom": 12.4, "density_g_per_cm3": 3.23, "formation_energy_eV_per_atom": -3.451, "band_gap_eV": 9.58, "least_direct_gap_eV": 9.89, "magnetic_order": "none"}, "measured": ["Measured at an unlisted temperature: a = 3.990 Å (Chakhmouradian et al., Physics and Chemistry of Minerals, 2001; COD 9006966). The relaxed volume is 2.4% smaller."], "notes_on_the_results": {"notes": ["Relaxed KMgF₃: space group Pm-3m, 5 atoms in the primitive cell, 12.40 Å³ per atom, 3.23 g/cm³", "Neighbours: K has 12 F at 2.80 Å [KF₁₂ cuboctahedron]. Mg has 6 F at 1.98 Å [MgF₆ octahedron]. F has 2 Mg at 1.98 Å (180° apart) and 4 K at 2.80 Å. The shortest K–Mg distance is 3.43 Å, K–K 3.96 Å and Mg–Mg 3.96 Å.", "Formation energy: −3.451 eV per atom, from bcc K (space group Im-3m), hcp Mg (space group P6_3/mmc) and F₂ molecules.", "Magnetism: no moments.", "r²SCAN had relaxed the crystal to 12.62 Å³ per atom.", "Band gap (HSEsol): 9.58 eV, indirect, from R to Γ. The least direct gap is 9.89 eV, at Γ. On this structure r²SCAN's gap is 8.44 eV, and its least direct gap is 8.75 eV."]}, "run_times": {"this_calculation": ["r²SCAN single point, 4 runs (5 atoms): from 1 s (54 k-points) to 3 s (128 k-points, spin-polarised) on 4 vCPUs, summing to 8 s.", "r²SCAN relaxation (5 atoms, 128 k-points, 4 steps): 3 s on 4 vCPUs (Intel Xeon).", "HSEsol relaxation (5 atoms, 54 k-points, 4 steps): 6 s on 16 vCPUs (AMD EPYC).", "r²SCAN single point with band energies, 2 runs (5 atoms, 128 k-points): 1 s (bands at 44 k-points) and 1 s (bands at 4 k-points) on 4 vCPUs (AMD EPYC).", "HSEsol single point with band energies (5 atoms, 5×5×5 k-mesh, bands at 1 k-point): 4 s on 16 vCPUs (AMD EPYC).", "Together these used 3.5 vCPU-minutes."]}}